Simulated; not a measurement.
{"formula": "UPS", "space_group": "P4/nmm", "property": "band gap", "method": {"name": "HSE06, without phonons or spin–orbit coupling", "program": "dft", "known_error": "In our tests HSE06 left no gap in two magnets that are measured to have one of about 1 eV or more."}, "notes": ["The calculation keeps the crystal's symmetry, so it could miss a gap that needs orbitals or charges to order, or atoms to pair.", "The remaining notes are on the crystal's structure and ground state.", "A real form can lie above another if it is made at high pressure or temperature. DFT can also misrank two forms, as r²SCAN puts rutile above anatase, and hcp Co above bcc.", "A partly filled 5f shell has several states in r²SCAN, and a calculation can end in one that is up to 0.1 eV per atom above the lowest, with another gap and another ranking of the magnetic orders. In our tests, r²SCAN's volumes for metals with moments on uranium ran from 4% too small to 7% too large.", "DFT can miss strong correlation in the 5f bands of uranium, so the real states at the Fermi level may be quite different.", "r²SCAN can give a metal moments that are too large, or that the real one lacks, and can choose the wrong order."], "caution": "The crystal's structure or ground state is in some doubt; see the notes after the results.", "values": {"band_gap_eV": 0.0}, "measured": ["Measured: band gap 0 eV (a metal, no gap).", "Measured: band gap 0 eV (metallic, no gap)."], "structure": {"origin_choice": 2, "cell": {"a": 3.805, "c": 8.289}, "sites": [["U", "2c", 0.25, 0.25, 0.2703], ["P", "2a", 0.75, 0.25, 0], ["S", "2c", 0.25, 0.25, 0.6301]], "relaxed_in": "r²SCAN", "starting_structure": "a measured one from the Crystallography Open Database"}, "ground_state": {"method": "r²SCAN", "program": "dft", "energy_above_hull_meV_per_atom": 21, "band_gap_eV": 0.0, "band_gap_with_spin_orbit_eV": 0.0, "magnetic_order": "ferromagnetic", "kind_of_order_is_decided_in_this_method": false}, "notes_on_the_results": {"notes": ["Neither spin has a gap at the Fermi level in HSE06.", "The remaining notes are on the crystal's structure and ground state.", "The crystal lies 21 meV per atom above another structure of this formula, one from our own calculations in space group I4mm.", "The ground state's moments on uranium are the spins alone, without the orbital moments that spin–orbit coupling brings. The real moments on uranium, and their order, may be quite different, and in many such metals they vanish.", "The magnetic order is undecided, since the lowest states are too close to rank with confidence.", "Spin–orbit coupling takes the ground state's density of states at the Fermi level from 0.46 to 0.60 per eV per atom."]}, "run_times": {"this_property": ["HSE06 single point with band energies, 4 runs (6 atoms, 128 k-points, bands at 6 k-points, spin-polarised): 1.7 to 2.6 min each on 16 vCPUs (AMD EPYC), summing to 8.8 min.", "PBEsol+U single point, 3 runs (6 atoms, 18 k-points, spin-polarised): 4 s each on 4 vCPUs (AMD EPYC), summing to 12 s.", "PBEsol+U search for the lowest filling of the orbitals (6 atoms, 18 k-points, spin-polarised, light settings): 3 s on 4 vCPUs (AMD EPYC).", "Together these used 2.4 vCPU-hours."]}}